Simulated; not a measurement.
{"formula": "K2Ti6O13", "space_group": "C2/m", "property": "an insulator's gap by GW with its levels iterated, and r²SCAN's screening held", "method": {"name": "evGW₀, starting from the crystal as relaxed in r²SCAN", "program": "VASP 6.6.1; our DFT code", "as_run": ["evGW₀, by VASP on top of our DFT code's G₀W₀, on the structure that r²SCAN relaxed in our DFT code, without spin–orbit coupling or phonons. The levels in G are iterated, while the orbitals and the screening stay r²SCAN's."], "by_quantity": ["band gap, least direct gap: evGW₀"], "in_general": "The quasiparticle levels are put back into the Green's function until they reproduce themselves, while the orbitals and the screening stay r²SCAN's. That suits s and p semiconductors, and fails where r²SCAN's bands are poor. Spin–orbit coupling and phonons are left out. On nine simple solids it missed measured gaps, with phonons' effect removed, by 0.1 eV on average and 0.4 at worst. Those tests extrapolated the basis, where this calculation takes our DFT code's correction for it, and their errors needn't hold where compact d or f levels form a band edge. Our DFT code calculates the first step and VASP the further cycles. Our own scripts extrapolate the first step in k-points, apply our DFT code's correction for the incomplete basis, add the cycles' change, and interpolate onto denser bands."}, "notes": ["evGW₀, by VASP on top of our DFT code's G₀W₀, on the structure that r²SCAN relaxed in our DFT code, without spin–orbit coupling or phonons. The levels in G are iterated, while the orbitals and the screening stay r²SCAN's."], "caution": "Some of these results are doubtful; see the notes after them.", "structure": {"cell": {"a": 15.625, "b": 3.787, "c": 9.138, "beta": 99.81}, "sites": [["K", "4i", 0.4545, 0, 0.2448], ["Ti", "4i", 0.1146, 0, 0.0965], ["Ti", "4i", 0.1709, 0, 0.4376], ["Ti", "4i", 0.2319, 0, 0.7761], ["O", "2a", 0, 0, 0], ["O", "4i", 0.0779, 0, 0.2908], ["O", "4i", 0.1346, 0, 0.6159], ["O", "4i", 0.1669, 0, 0.9157], ["O", "4i", 0.2392, 0, 0.2406], ["O", "4i", 0.2965, 0, 0.5716], ["O", "4i", 0.3581, 0, 0.887]], "relaxed_in": "r²SCAN", "starting_structure": "a measured one from the Crystallography Open Database"}, "values": {"band_gap_by_evGW₀_in_eV": 5.01, "least_direct_gap_by_evGW₀_in_eV": 5.05}, "notes_on_the_results": {"notes": ["Band gap by evGW₀: 5.01 eV, indirect, from the zone-boundary point k = (0.5, 0.5, −0.5) to Γ. The least direct gap is 5.05 eV, at a point near k = (1, 0.33, 0). Other k-points, in another valley or along a flat band, lie so near an edge in energy that whether the gap is direct is too close to tell. Taken at face value, the valence band is about as high at the zone-boundary point k = (0.5, 0.5, 0) as at the zone-boundary point k = (0.5, 0.5, −0.5), and the conduction band is about as high at a point near k = (1, 0.2, 0) as at Γ. Here k is in the reciprocal axes of the conventional cell.", "Between the two edge states r²SCAN gives a gap of 3.29 eV, one step of GW from it gives 4.56 and evGW₀ gives 5.01.", "One step keeps only the share Z of the correction, 0.73 at the top and 0.73 at the bottom.", "Convergence: the first step is our DFT code's, extrapolated in its k-mesh, and with that program's own correction for its incomplete basis, which VASP's cycles lack. What the cycles add to it is VASP's, on 9 k-points with the screening cut off at 100 eV. The numerical error is about ±0.27 eV, its largest part from the first step. That error's share from the basis isn't measured for this crystal, but is taken as 40% of G₀W₀'s correction for it, and at least 0.25 eV, with more for the cycles.", "The compact d levels of Ti converge very slowly with the basis in GW, so where they form a band edge, the gap rests on our DFT code's correction for that basis, and may be off by a few tenths of an eV. But its accuracy isn't established for Ti, where the error may be larger."], "on_the_method": {"caveats": ["The compact d levels of Ti converge very slowly with the basis in GW, so where they form a band edge, the gap rests on our DFT code's correction for that basis, and may be off by a few tenths of an eV. But its accuracy isn't established for Ti, where the error may be larger.", "The numerical error is about ±0.27 eV, its largest part from the first step. That error's share from the basis isn't measured for this crystal, but is taken as 40% of G₀W₀'s correction for it, and at least 0.25 eV, with more for the cycles."], "uncertainty_of_the_calculation": {"band gap": "0.27 eV"}}}, "run_times": {"this_calculation": ["Our DFT code, G₀W₀@r²SCAN quasiparticle energies with their ground state (21 atoms, 10 k-points, 689 bands, 100 eV screening cutoff): 98 s on 4 vCPUs (Intel Xeon).", "Our DFT code, G₀W₀@r²SCAN quasiparticle energies with their ground state (21 atoms, 24 k-points, 689 bands, 100 eV screening cutoff): 75 s on 16 vCPUs (AMD EPYC).", "Our DFT code, G₀W₀@r²SCAN quasiparticle energies without the basis correction, with their ground state (21 atoms, 24 k-points, 689 bands, 100 eV screening cutoff): 85 s on 16 vCPUs (Intel Xeon).", "Our DFT code, G₀W₀@r²SCAN quasiparticle energies with the basis correction, with their ground state (21 atoms, 24 k-points, 489 bands, 100 eV screening cutoff): 91 s on 16 vCPUs (Intel Xeon).", "Our DFT code, r²SCAN single point with band energies, 2 runs (21 atoms, 36 k-points): 6 s (bands at 2 k-points) and 15 s (bands at 10 k-points) on 4 vCPUs."]}}